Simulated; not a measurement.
{"film": "Mo5Si3", "face": "Mo₅Si₃(110)", "precursor": "MoF5", "co_reactants": ["SiCl4", "H2"], "about": "A calculated cycle of thermal atomic layer deposition (ALD), in growth on one face of the film itself, so it says nothing of nucleation on another material. Its values are calculated, and use a measurement only where they say so. The precursor and the process may never have been tried, and volatility wasn't calculated. * marks an adsorbed species, (g) a gas and (s) a solid. Formulas show which atoms are joined, and no multiple bonds.", "caveat": "In rev-vdW-DF2's tests of this slab with Cl, CO and an adatom, a finer k-mesh than the energies' moved an energy of adsorption by up to 0.01 eV (0.7%), a wider cell (where the site was the same) by 0.010 eV (0.5%), and more held layers by 0.11 eV (5.8%), where the percentages are of those energies' mean size.", "series": ["Thermal ALD on Mo₅Si₃(110) with SiCl4 and then H2, in which the metal's precursor changes", "Thermal ALD on Mo₅Si₃(110) from MoF5, in which the co-reactant changes", "Thermal ALD from MoF5 and SiCl4 and then H2, in which the film or its face changes"], "conditions": "MoF5 at 10 Pa for 2 s, then SiCl4 at 100 Pa for 10 s, then H2 at 100 Pa for 10 s, each followed by 5 s in vacuum. Single MoF5 units are in equilibrium with larger molecules, which are taken to land as such units with no barrier.", "method": {"slab": "The slab was cut from the crystal at rev-vdW-DF2's lattice (a = 9.661, c = 4.905 Å), and is 6.8 Å thick, with its lowest 39% of atoms held and Si outermost. In rev-vdW-DF2 it had the lowest surface energy of 18 endings of 3 low-index faces that aren't polar, each in its smallest cell, at chemical potentials midway between those of the film's equilibria with its two neighbouring solids.", "dft": "Plane-wave PAW DFT in our DFT code. Each adsorbed fragment and each step was calculated alone on a slab about 11 to 14 Å wide. Learned potentials proposed poses and paths, and rev-vdW-DF2 gave the structures and the adsorbates' harmonic vibrations. r²SCAN+rVV10, optB88-vdW and RPBE are single points on those. optB88-vdW is close kin to rev-vdW-DF2, so their agreement shows little. RPBE has no dispersion, and can leave a molecule unbound on those structures, which acts as a false barrier to its landing, so its kinetics means little for bulky precursors.", "network": "The steps were listed by rule: the loss of each ligand, the scissions of small fragments, chosen transfers of H and of ligands, and the ways to volatile products. A step outside that list may be faster. A metal complex or silane that any of our cycles doses is taken only in the pose in which it lands, even where a step makes it on the face. Some have a form that is lower by 0.2 to about 2 eV, so such a step can be far too slow.", "rates": "Harmonic transition-state theory, on the adsorbates' own modes less a saddle's lowest, with those under 50 cm⁻¹ raised to that, and ideal gases with their full entropy. There's no tunnelling, and equivalent paths count once. Diffusion and a molecule's landing in its adsorbed state are assumed to have no barrier. An atom joins or leaves a solid, with no barrier, as a bare adatom. On a flat face a lone one usually lies well above the solid, so the last ligand may leave more easily at a real step or island. A metal atom can also do so with one of the face's O, as at a kink, and in a further run with one halogen. Either can give etching, which may or may not be real. Where DFT's layers of a compound film's own elements, or of Al or Zn, gather into islands, atoms also pass straight between those and the solids, which can speed etching as well as growth, though a step's values are a lone adatom's. Other atoms first have to leave theirs.", "simulation": "Our own mean-field rate equations, with 15 sites a nm² and nothing fitted to measurements, ran from the clean face for up to 100 cycles. Residues can go on building up for thousands, so even a growth that isn't marked as still changing may later fall, or stop. By-products never return, one with a metal, Si or B but no C or H leaves no faster than its vapour pressure in that functional allows (where it isn't also a reactant, and the calculated solids and 100 Pa of O2 can make it up; RPBE's is often many powers of ten above the others', and can give false etching), and the face keeps its structure. In a cycle, residues stay on top and block the face, and a solid that their chemical potentials favour is only noted. The precursor was also run by itself, on the steps that all its cycles on this face share, and once more with its metal's carbides, nitrides, oxides and phosphides free to grow and one atomic layer of the film within reach. Any carbon of its own can also become graphite, with no barrier, in a third such run, and in no other. In those three its own O, and its N except on a nitride, are crowded as its other fragments are. No other solid has a surface of its own, so the model can miss the growth of an oxide that ends a real window. The cycles ended sooner only where they repeated exactly, or were very slow to integrate. Any others are marked as still changing if their deposit varied by over 5% plus 0.005 atoms a nm² in the last 30, unless they swing. A swing's mean can depend on the time steps. The metal and each calculated compound of the film's two elements can grow, with no barrier to nucleation or to mixing, though a bare metal atom reaches a compound only through its pure solid, and one atomic layer of the earlier film can react in each cycle, or in the whole of a reactant's run by itself. Many windows rest on that depth. Si or B that nothing takes up stays adsorbed, so its dose limits itself by assumption. Bare foreign adatoms that are under 1e-20 a site name no solid, unless the face also holds islands of them, or bare carbon chains.", "crowding": "A fragment's binding weakens as in DFT's layers of it, or of one with the same two or more atoms other than H, and steeply beyond the densest, which a small cell can make too sharp for a large ligand. Any other, and NH3, is raised by the layer's spreading pressure times its van der Waals footprint, and if it's volatile by at most its binding. Any attraction in DFT's layers is left out, unless single atoms gather into islands. A gas with a calculated vapour pressure counts as volatile above 1e-4 Pa, a sharp switch that can itself start or stop the growth. Only this cycle's own layers lend their curves, so another cycle on this face may crowd the same fragment differently. A molecule that may lie on top of the layer takes almost no room, so one that evaporates slowly can pile up past a layer. A metal complex's saddle is raised as its reactants are, and any other by the mean of its two sides. There are no hydrogen bonds between unlike species, so NH3 and H2O are hindered too much. In 5678 of our rev-vdW-DF2 calculations of a fragment or a saddle in a layer of another, made after this rule was chosen, the mean rise was 0.52 eV, and 0.80 eV by this rule, whose mean error was 0.50 eV (77% of the rises' mean size). 40% of those layers were of O, CO, Cl or F, and 75% on pure metals. A full layer can jam, since a step's products need their whole size in it, which can give a false lack of growth. Growth can be very sensitive to those sizes: making one residue 7% smaller cut one cycle's a hundredfold, and giving fragments that differ only in H their own sizes, in place of one, moved some onsets by over 200 K, in several functionals alike. The model also assumes that H crowds only H, that bare metal atoms crowd only each other, that a co-reactant's own O, N, halogen, Si, B, Al or Zn species crowd only each other (but for O beside a halide or oxide precursor), and that all the rest crowd each other. In DFT's layers those groups do crowd each other. The assumption stands in for a real layer's defects and for reactions on top of it, so the groups' amounts can add up to more than a real face holds. One further run has a single group."}, "checks_against_measurements": ["This model missed our pass mark against published processes (70% of each outcome right, and temperatures within 50 K, better than guessing their median and 75% in order). So did an earlier version, whose cases guided its changes. It ran at its own doses, on flat faces, and is fitted to no case, but wasn't built blind to any. Growth counted, self-limited or not, at any temperature that the paper tried, unless one foreign solid stayed favoured. The figures are rev-vdW-DF2's. Its new cases are too few for a pass. Of 6 processes that grew the metal, it grew it in 3, but all of those are just old cases with one more dose. In 6 that grew an oxide or a nitride, it grew no metal, but nothing else either. For 7 precursors, its temperatures of decomposition were a mean 219 K from the published ones (42% of the absolute temperature; +162 K with its sign), or 120 K (23%; +40 K) if their carbon can become graphite, against 85 K for guessing their median. Many of the published ones are only upper bounds, and one is disputed. On the old cases, which are no test of the changes, it grew the metal in 19 of the 24 that did (RPBE in 4, and rev-vdW-DF2 in 2 if every adsorbate crowds every other), and wrongly in 3 of the 11 that didn't. It was off by 78 K (16%; +58 K) in 18 lowest reported temperatures of growth, against 47 K for guessing, and by 267 K (50%; +255 K) in 8 of decomposition, or 126 K (24%; +37 K) with graphite, against 86 K. Temperatures outside 50 to 650 °C count as those ends, and without graphite 9 of the 15 precursors didn't decompose below 650 °C. Most of the processes that grew the metal burn the ligands of Ru, Rh or Ir, and none confirms the model's growth from a chloride, or of a silicide or an aluminide.", "The model also missed our pass mark on published processes for Co, Cu, Ni, Pt, W and four nitrides, with no silicide or aluminide among them. They were listed beforehand, but the model was then changed after runs on closely related cycles, and a few weren't calculated. In rev-vdW-DF2 it grew the metal in 13 of 15 that did (7 if every adsorbate crowds every other, and 4 in RPBE), though two of those were only a Cu precursor's own decomposition. The count stayed at 13 until more of nitrogen's steps were added, which made it 14, but that came after these results had been seen, so the gain is no test. It grew the metal in just 2 of 12 more that had been set aside as poorer tests. It grew a conducting nitride in 2 of 10 that did, and only from 450 °C. Of 28 that gave an oxide, another nitride or nothing, it wrongly grew the conductor in 11 (4 with that crowding), and nothing in 14. With O₂ or O₃ as the only co-reactant, all 12 processes of Co, Cu, Ni and W really gave oxides, but it gave the metal in 7. It was off by a mean 122 K (23% of the absolute temperature; +89 K with its sign) in 11 lowest reported temperatures of growth, most of all on the nitrides, against 79 K for guessing their median. In 11 temperatures of decomposition, many only bounds and none on Cu or Ni, it was off by 264 K (51%; +264 K), or 135 K (26%; +84 K) with graphite, against 66 K. Those figures count as 650 °C the 2 that didn't grow below that, and the 7 that didn't decompose (1 with graphite).", "Against the tabulated enthalpies of 26 whole reactions of 12 precursors (halides, carbonyls and RuO₄), for each molecule of precursor, the mean absolute error was 1.57 eV (47% of the mean size) in rev-vdW-DF2, 1.59 (47%) in r²SCAN+rVV10, 1.94 (57%) in optB88-vdW and 1.76 (52%) in RPBE. Every one was too far uphill in every method, so the methods' spread doesn't show this error. VASP repeated three of them in all but RPBE, and was a further 0.05 to 0.36 eV uphill (2% to 13% of the error). In rev-vdW-DF2, 93 differences between them of over 0.3 eV (5.1 on average) were 15% off, and 95% had the right sign. So rev-vdW-DF2 missed our pass mark (0.5 eV and 15%). For 3 that burn two precursors' ligands, the mean absolute error was 5.53 eV (8.9% of the mean size) in rev-vdW-DF2, 4.46 (7.1%) in r²SCAN+rVV10, 5.67 (9.1%) in optB88-vdW and 4.88 (7.8%) in RPBE. So rev-vdW-DF2 missed our pass mark (the same).", "Against 15 barriers of small molecules on Ru, Rh, Ir and NiAl, derived from measurements (three are those of functionals that match molecular beams, one of them RPBE), the mean absolute error was 0.41 eV (46% of the mean size) in rev-vdW-DF2, 0.50 (55%) in r²SCAN+rVV10, 0.35 (39%) in optB88-vdW and 0.16 (18%) in RPBE. On average rev-vdW-DF2 put the 7 from the gas 0.56 eV (77%) too low, the 5 splittings on the surface 0.29 eV (31%) too low and the 3 recombinations 0.28 eV (22%) too high. In rev-vdW-DF2, 29 differences between them of over 0.2 eV (0.87 on average) were 58% off, and 86% had the right sign. So rev-vdW-DF2 missed our pass mark (0.2 eV and 25%, with differences under 50% off and 85% right in sign). RPBE met it. Trends between faces are barely tested. No measured case had a halogen, a precursor or a large ligand, or was on Mo or a silicide.", "Against 9 binding energies of H, O and small molecules on Ru, Rh and Ir, derived from measurements, the mean absolute error was 0.33 eV (29% of the mean size) in rev-vdW-DF2, 0.49 (43%) in r²SCAN+rVV10, 0.33 (29%) in optB88-vdW and 0.29 (25%) in RPBE. In rev-vdW-DF2, all of them were too strong. RPBE's error is mostly that of NH₃ and two alkanes, which it binds too weakly or not at all. In rev-vdW-DF2, 7 differences between them of over 0.2 eV (0.61 on average) were 25% off, and 100% had the right sign. So rev-vdW-DF2 missed our pass mark (0.2 eV and 25%, with differences under 50% off and 85% right in sign). Trends between faces are barely tested. No measured case had a halogen, a precursor or a large ligand, or was on Mo or a compound."], "this_network": {"fragments": 50, "steps": {"with a saddle": 67, "with no saddle on their lowest proposed path": 1, "with an estimated top": 1, "dropped, since a fragment of theirs falls apart by itself": 2}, "layers": 9}, "how_steps_are_given": "Each functional's list is the reaction energy and the barrier (electronic, in eV), and log10 of the rate constant per second at 200, 300 and 400 °C. All are for the bare face, and count from reactants that lie apart, so crowding changes them. A rate is the constant times each reactant's coverage, and a landing's is for one site at its dose's pressure. The bonds and the prefactor are rev-vdW-DF2's, and the prefactor goes with the electronic barrier at 300 °C. The lists of fastest steps rank only scissions, chosen transfers and desorption, and not additions or most other reverse steps, which may be faster.", "cycle": {"simulation": "rev-vdW-DF2's at 400 °C", "outcome": "self-limited growth, off the film's composition", "its last cycle's balance for each Mo atom, to two figures, without traces but with side reactions, which an endless supply of gas can make huge": "85 MoF5(g) + 0.97 SiCl4(g) + 33 H2(g) → Mo(s) + 11 MoF6(g) + 72 MoF4(g) + 0.97 SiF4(g) + 3.9 HCl(g) + 62 HF(g)", "route": "One closed route along that cycle's net flows, for one unit of Mo. Others run beside it, so its net reaction needn't be the balance. On balance this route takes up no SiCl4.", "net": {"reaction": "MoF5(g) + 5/2 H2(g) → Mo(s) + 5 HF(g)", "electronic energy, and free energy at 200, 300 and 400 °C with each gas at 1 bar, in eV": {"rev-vdW-DF2": [0.62, -0.01, -0.21, -0.41], "r²SCAN+rVV10": [0.85, 0.22, 0.02, -0.18], "optB88-vdW": [1.03, 0.4, 0.2, 0.0], "RPBE": [0.67, 0.04, -0.16, -0.36]}, "agreement": "The functionals disagree on the sign at 300 °C, where they differ by up to 0.41 eV, or 278% of its mean size.", "by_other_methods": {"about": "Enthalpy at 298 K, partly from measurement. The gases and the solid's free atoms are in each method, in Gaussians, with rev-vdW-DF2's vibrations. The atoms condense by their elements' measured enthalpies of sublimation (CRC Handbook, 2000), and a compound forms from its elements in rev-vdW-DF2. It has no spin–orbit coupling, whose lowering of a heavy atom would put deposition further downhill. No rate or simulation uses it. Against the tabulated enthalpies of 12 reductions of gaseous halides and oxides by H₂, the mean absolute error was 0.46 eV (20% of the mean size) in ωB97M-V, 0.55 (23%) in ωB97M(2) and 0.35 (15%) in CCSD(T). So ωB97M-V missed our pass mark (0.5 eV and 15%). On the 26 reactions by which the slabs' methods were checked, the mean absolute error was 0.72 eV (21% of the mean size) in ωB97M-V, 0.85 (25%) in ωB97M(2) and 0.32 (9.4%) in CCSD(T). On the 3 that burn ligands, the mean absolute error was 1.68 eV (2.7% of the mean size) in ωB97M-V, 1.68 (2.7%) in ωB97M(2) and 0.32 (2.1%) in CCSD(T) (on the 1 that gave a value). No scored case had Rh or Ir.", "enthalpy_at_25_°C_eV": {"CCSD(T)": -1.1, "ωB97M-V": -0.63, "ωB97M(2)": -0.44}}}, "doses": [{"dose": "MoF5", "sum": "MoF5(g) → Mo(s) + 5 F*", "steps": [{"step": "MoF5(g) → MoF5*", "rev-vdW-DF2": [-2.6, 0.0, 3.8, 3.7, 3.7], "r²SCAN+rVV10": [-2.86, 0.0, 3.6, 3.7, 3.7], "optB88-vdW": [-2.7, 0.0, 3.8, 3.7, 3.7], "RPBE": [-1.17, 0.0, 3.8, 3.7, 3.7]}, {"step": "MoF5* → MoF4* + F*", "rev-vdW-DF2": [-0.16, 0.04, 12.3, 12.4, 12.4], "r²SCAN+rVV10": [-0.06, 0.06, 12.1, 12.2, 12.3], "optB88-vdW": [-0.16, 0.04, 12.3, 12.4, 12.4], "RPBE": [-0.35, 0.0, 12.8, 12.8, 12.8], "bonds_at_the_saddle": "Mo–F 2.65 Å", "log10_prefactor": 12.7}, {"step": "MoF4* → MoF3* + F*", "note": "In DFT further bonds parted beyond its top.", "rev-vdW-DF2": [-0.81, 0.2, 10.4, 10.7, 11.0], "r²SCAN+rVV10": [-0.93, 0.06, 11.9, 12.0, 12.0], "optB88-vdW": [-0.73, 0.26, 9.8, 10.2, 10.6], "RPBE": [-0.84, 0.2, 10.4, 10.7, 11.0], "bonds_at_the_saddle": "Mo–F 2.32 Å", "log10_prefactor": 12.5}, {"step": "MoF3* → MoF2* + F*", "rev-vdW-DF2": [-0.34, 0.21, 10.9, 11.3, 11.6], "r²SCAN+rVV10": [-0.32, 0.19, 11.1, 11.4, 11.7], "optB88-vdW": [-0.32, 0.19, 11.1, 11.4, 11.7], "RPBE": [-0.53, 0.17, 11.3, 11.6, 11.8], "bonds_at_the_saddle": "Mo–F 2.38 Å", "log10_prefactor": 13.1}, {"step": "MoF2* → MoF* + F*", "note": "Its lowest proposed path had no saddle. Any further barrier is the height of a pose on that path over the lowest one.", "rev-vdW-DF2": [-0.46, 0.04, 12.3, 12.4, 12.4], "r²SCAN+rVV10": [-0.46, 0.03, 12.3, 12.4, 12.4], "optB88-vdW": [-0.43, 0.05, 12.2, 12.3, 12.3], "RPBE": [-0.61, 0.03, 12.4, 12.4, 12.5], "log10_prefactor": 12.7}, {"step": "MoF* → Mo* + F*", "rev-vdW-DF2": [0.84, 1.42, -2.7, -0.1, 1.8], "r²SCAN+rVV10": [0.84, 1.46, -3.2, -0.4, 1.5], "optB88-vdW": [0.85, 1.41, -2.6, 0.0, 1.8], "RPBE": [0.9, 1.64, -5.0, -2.0, 0.1], "bonds_at_the_saddle": "Mo–F 4.12 Å", "log10_prefactor": 12.4}, {"step": "Mo* → Mo(s)", "reaction_energy_eV": {"rev-vdW-DF2": -1.62, "r²SCAN+rVV10": -1.6, "optB88-vdW": -1.6, "RPBE": -1.41}}]}, {"dose": "H2", "sum": "5/2 H2(g) + 5 F* → 5 HF(g)", "steps": [{"step": "H2(g) → H2*", "times": "5/2", "rev-vdW-DF2": [-0.06, 0.0, 5.8, 5.7, 5.7], "r²SCAN+rVV10": [-0.05, 0.0, 5.8, 5.7, 5.7], "optB88-vdW": [-0.07, 0.0, 5.8, 5.7, 5.7], "RPBE": [0.01, 0.01, 5.8, 5.7, 5.7]}, {"step": "H2* → 2 H*", "times": "5/2", "note": "Its top is the highest of several saddles.", "rev-vdW-DF2": [-1.01, 0.17, 9.3, 9.6, 9.8], "r²SCAN+rVV10": [-1.17, 0.12, 9.8, 10.1, 10.2], "optB88-vdW": [-0.96, 0.18, 9.2, 9.5, 9.8], "RPBE": [-0.86, 0.25, 8.5, 8.9, 9.2], "bonds_at_the_saddle": "H–H 0.76 Å", "log10_prefactor": 11.1}, {"step": "F* + H* → HF*", "times": "5", "rev-vdW-DF2": [1.48, 1.8, -5.0, -1.8, 0.5], "r²SCAN+rVV10": [1.64, 1.97, -6.8, -3.3, -0.8], "optB88-vdW": [1.52, 1.85, -5.5, -2.2, 0.1], "RPBE": [1.3, 1.86, -5.7, -2.3, 0.1], "bonds_at_the_saddle": "F–H 1.25 Å", "log10_prefactor": 14.1}, {"step": "HF* → HF(g)", "times": "5", "rev-vdW-DF2": [0.21, 0.21, 11.8, 12.1, 12.2], "r²SCAN+rVV10": [0.22, 0.22, 11.7, 12.0, 12.2], "optB88-vdW": [0.23, 0.23, 11.6, 11.9, 12.1], "RPBE": [0.06, 0.06, 13.0, 13.1, 13.1], "log10_prefactor": 13.9}]}]}, "competing_reactions": {"fastest_steps_of_each_reactant_and_ligand": {"MoF5*": [{"step": "MoF5* → MoF4* + F*", "values": "as above"}, {"step": "MoF5* + Si* → MoF4* + SiF*", "rev-vdW-DF2": [-0.66, 0.2, 2.6, 4.2], "r²SCAN+rVV10": [-0.56, 1.54, -2.7, 0.2, 2.2], "optB88-vdW": [-0.71, 1.2, 1.0, 3.2, 4.8], "RPBE": [-0.8, 1.17, 1.3, 3.4, 5.0], "bonds_at_the_saddle": "Mo–F 2.08 Å, F–Si 2.16 Å", "log10_prefactor": 13.8}, {"step": "MoF5* + SiCl3* → MoF4* + SiCl3F*", "note": "In DFT further bonds parted beyond its top.", "rev-vdW-DF2": [0.53, 1.53, -3.1, -0.3, 1.7], "r²SCAN+rVV10": [0.54, 1.63, -4.1, -1.1, 1.0], "optB88-vdW": [0.46, 1.56, -3.3, -0.5, 1.6], "RPBE": [-0.17, 1.77, -5.6, -2.4, -0.1], "bonds_at_the_saddle": "Mo–F 2.38 Å, F–Si 2.40 Å", "log10_prefactor": 13.2}, {"step": "MoF5* → MoF5(g)", "rev-vdW-DF2": [2.6, 2.6, -7.8, -3.1, 0.1], "r²SCAN+rVV10": [2.86, 2.86, -10.6, -5.4, -1.9], "optB88-vdW": [2.7, 2.7, -8.9, -4.0, -0.7], "RPBE": [1.17, 1.17, 7.4, 9.4, 10.8], "log10_prefactor": 19.7}], "SiCl4*": [{"step": "SiCl4* → SiCl4(g)", "rev-vdW-DF2": [0.4, 0.4, 12.0, 12.6, 12.9], "r²SCAN+rVV10": [0.43, 0.43, 11.8, 12.3, 12.7], "optB88-vdW": [0.51, 0.51, 10.8, 11.6, 12.1], "RPBE": [-0.22, 0.0, 13.0, 13.1, 13.1], "log10_prefactor": 16.1}, {"step": "SiCl4* → SiCl3* + Cl*", "rev-vdW-DF2": [-1.62, 0.53, 6.7, 7.7, 8.4], "r²SCAN+rVV10": [-1.55, 0.66, 5.3, 6.6, 7.4], "optB88-vdW": [-1.54, 0.58, 6.2, 7.2, 8.0], "RPBE": [-0.87, 0.86, 3.2, 4.8, 5.9], "bonds_at_the_saddle": "Si–Cl 2.23 Å", "log10_prefactor": 12.3}], "H2*": [{"step": "H2* → H2(g)", "rev-vdW-DF2": [0.06, 0.06, 11.4, 11.4, 11.3], "r²SCAN+rVV10": [0.05, 0.05, 11.5, 11.4, 11.4], "optB88-vdW": [0.07, 0.07, 11.3, 11.2, 11.2], "RPBE": [-0.01, 0.0, 12.2, 12.0, 11.8], "log10_prefactor": 11.9}, {"step": "H2* → 2 H*", "values": "as above"}, {"step": "H2* + F* → HF* + H*", "note": "Its top is the highest of several saddles.", "rev-vdW-DF2": [0.47, 0.9, 0.8, 2.4, 3.6], "r²SCAN+rVV10": [0.47, 0.92, 0.6, 2.3, 3.5], "optB88-vdW": [0.55, 0.89, 0.9, 2.5, 3.7], "RPBE": [0.44, 1.08, -1.1, 0.9, 2.3], "bonds_at_the_saddle": "H–H 0.77 Å, H–F 1.89 Å", "log10_prefactor": 10.4}]}, "the_precursor_alone": {"about": "One dose and purge of the precursor on the clean face at 400 °C, in rev-vdW-DF2's simulation.", "gases_given_off_less_taken_up_per_nm2": {"MoF5(g)": -39, "MoF4(g)": 36, "SiF4(g)": 5.6, "MoF6(g)": 2.5}, "left_on_each_nm2": {"F*": 14}, "one_of_its_routes": "MoF5(g) → MoF4(g) + F*", "steps": [{"step": "MoF5(g) → MoF5*", "values": "as above"}, {"step": "MoF5* → MoF4* + F*", "values": "as above"}, {"step": "MoF4* → MoF4(g)", "rev-vdW-DF2": [2.6, 2.6, -7.7, -3.0, 0.2], "r²SCAN+rVV10": [2.52, 2.52, -6.9, -2.4, 0.7], "optB88-vdW": [2.64, 2.64, -8.1, -3.4, -0.1], "RPBE": [1.23, 1.23, 6.9, 9.0, 10.4], "log10_prefactor": 19.8}]}, "by_thermodynamics": {"about": "Each reactant's most favourable overall reaction by itself or with the film, whatever its rate, among the calculated solids and this network's gases, by rev-vdW-DF2's free energy at 300 °C.", "MoF5": {"reaction": "19/16 Mo5Si3(s) + MoF5(g) → 37/16 Mo3Si(s) + 5/4 SiF4(g)", "electronic energy, and free energy at 200, 300 and 400 °C with each gas at 1 bar, in eV": {"rev-vdW-DF2": [-4.81, -4.66, -4.64, -4.61], "r²SCAN+rVV10": [-5.09, -4.94, -4.91, -4.89], "optB88-vdW": [-4.86, -4.71, -4.69, -4.66], "RPBE": [-4.34, -4.19, -4.16, -4.13]}, "agreement": "The functionals agree on the sign at 300 °C, where they differ by up to 0.75 eV, or 16% of its mean size."}, "SiCl4": "none", "H2": "none"}, "decomposition_in_the_gas": {"method": "Single points in Gaussian bases in our DFT code, on PBE0-D3(BJ) structures, for the single steps that a search with the learned potential OrbMol-v2 found likeliest. Saddles have transition-state theory's rates, and bonds that break without one a ceiling, from rejoining at every collision. The rates are for 10 Pa of the vapour in 100 Pa of N2, and are forward ones alone, so less is lost where the products rejoin. Surfaces, chains and routes of several steps aren't counted, and can be far faster. Against 5 measured rates of silanes' and aluminium alkyls' eliminations at high pressure, the rates were off by a mean factor of 18.1 in ωB97M-V, 19.8 in PBE0-D3(BJ) and 86.0 in r²SCAN-D4. As free-energy barriers, in ωB97M-V, 8 differences between them of over 0.2 eV (0.68 on average) were 29% off, and 100% had the right sign. So ωB97M-V missed our pass mark (tenfold, with differences under 50% off and 85% right in sign). No transition metal's rate was checked, nor the slowing at low pressure. These rates aren't in the simulation.", "MoF5": {"fastest_at_400_°C": "MoF5 → MoF4 + F", "log10 of a ceiling on the calculated channels' forward rate per second at 200, 300 and 400 °C": {"ωB97M-V": [-25.5, -18.1, -12.9], "PBE0-D3(BJ)": [-25.1, -17.8, -12.7], "r²SCAN-D4": [-29.7, -21.5, -15.8], "ωB97M(2)": [-26.7, -18.9, -13.6], "CCSD(T)": [-25.3, -17.9, -12.8]}, "notes_on_the_results": {"doubts": ["The splitting of Mo2F10 or Mo3F15 isn't counted as decomposition. In ωB97M-V, 0.483% of the formula units in 10 Pa are single MoF5 at 100 °C, and 100% at 400 °C. The total lacks their reactions with each other, and the oligomers' own channels."]}}, "SiCl4": {"fastest_at_400_°C": "SiCl4 → SiCl3 + Cl", "log10 of a ceiling on the calculated channels' forward rate per second at 200, 300 and 400 °C": {"ωB97M-V": [-33.7, -25.2, -19.3], "PBE0-D3(BJ)": [-31.8, -23.6, -18.0], "r²SCAN-D4": [-31.6, -23.5, -17.9], "ωB97M(2)": [-33.3, -24.9, -19.1], "CCSD(T)": [-32.7, -24.4, -18.6]}}, "H2": {"fastest_at_400_°C": "H2 → 2 H", "log10 of a ceiling on the calculated channels' forward rate per second at 200, 300 and 400 °C": {"ωB97M-V": [-39.8, -31.6, -25.8], "PBE0-D3(BJ)": [-38.0, -30.1, -24.5], "r²SCAN-D4": [-39.4, -31.3, -25.6], "ωB97M(2)": [-39.8, -31.6, -25.8], "CCSD(T)": [-40.2, -31.9, -26.1]}}}}, "simulated_growth": {"about": "Simulated every 25 °C. Growth is the metal's atoms a nm² in the last cycle, and counts from 0.15. It's unlimited, as in chemical vapour deposition, if it's over 30 or if a dose of the precursor by itself still deposits over a quarter as much after 200 to 1,900 s of it, on the shared steps, which lack any traps or routes that this cycle's add. That deposit may then still be changing, by tenfold or more. What one reactant deposits otherwise is named at about that share, and etching is a net loss of the metal. Such rates assume an endless supply of gas. Self-limited growth needn't be saturated, since the cycle may clear the residues that stop a reactant by itself. A window is where growth is self-limited, the metal's share of the deposit is within 9 at.% of the film's, the precursor doesn't go on depositing with its residues, and no foreign solid is named. One is named only if it's favoured at the end of every dose (in unlimited growth, of the precursor's), among the elements and the incomplete set of compounds, nearly all binary, that were calculated. The face also has to hold over one atom a nm² of each of its foreign elements, even if only in whole ligands, so a solid may be favoured within a window too. Of several, the one that gains most for each of its atoms is named, though another may be more stable. All four functionals put every checked deposition from a halide, a carbonyl or RuO4 too far uphill, by about half of its enthalpy's mean size, so a lack of growth, or etching, may be false even where they agree.", "doubt": "Any metal from the precursor by itself grows at this compound face's rates, though it would soon cover the face, so such growth may be false. MoF4 leaves as fast as its vapour pressure in the model allows at 100 to 150 °C in rev-vdW-DF2; 200 to 275 °C in r²SCAN+rVV10; 150 to 225 °C in optB88-vdW. That rate is an upper bound, and the pressure can be several powers of ten off, so any etching, onset or end of growth there is unsure. Growth counts as self-limited at 575 to 650 °C in r²SCAN+rVV10, though it's unlimited at a lower temperature. Only thresholds tell the two apart, so it may still rise in step with the dose. Near or below the simulated amounts of F*, DFT's layers rebuild the face or react, so their saturation is unsure, and a real face may go on reacting.", "rev-vdW-DF2": {"outcomes": {"50 to 375 °C": "no growth of Mo5Si3", "400 to 625 °C": "self-limited growth, off the film's composition", "650 °C": "no growth of Mo5Si3"}, "°C": [100, 150, 200, 250, 300, 350, 400], "Mo in a cycle": [0, 0, 0, 0, 0, 0.043, 0.21], "Si in a cycle": [0, 0, 0, -0.008, 0, 0, 0], "Mo from the precursor alone": [0, 0, 0, 0, 0, 0, 0], "still_changing_in_the_last_cycle": "275 °C", "where_the_film_loses_almost_only_Si,_which_can't_last": "125 and 250 °C", "at_375_°C_where_the_cycles_give_no_growth": {"left_on_each_nm2": {"Cl*": 2.7, "F*": 1.1}, "most_limiting_step": "MoF* → Mo* + F*, in the dose and purge of MoF5. Its barrier on the bare face is 1.42 eV. Made ten times faster both ways, it raises the growth a few cycles later from 0.11 to 0.7, the most of 18 tried that pile up no residue. Over the last 20 of 200 more cycles the mean growth is 0.7 with that haste, and 0.11 without. It makes a bare adatom, which real growth may not need."}}, "r²SCAN+rVV10": {"outcomes": {"50 to 200 °C": "no growth of Mo5Si3", "225 to 250 °C": "self-limited growth, off the film's composition", "275 °C": "unlimited growth, off the film's composition", "300 to 550 °C": "no growth of Mo5Si3", "575 to 650 °C": "self-limited growth, off the film's composition"}, "°C": [100, 150, 200, 250, 300, 350, 400], "Mo in a cycle": [0, 0, 0.13, 2.6, 0, 0, 0], "Si in a cycle": [0, 0, 0, 0, 0, -0.02, 0], "Mo from the precursor alone": [0, 0, 0.025, 0.64, 0, 0, 0], "where_the_film_loses_almost_only_Si,_which_can't_last": "350 °C", "at_200_°C_where_the_cycles_give_no_growth": {"left_on_each_nm2": {"MoF*": 5.0, "Cl*": 3.0, "F*": 0.49, "H*": 0.17}, "most_limiting_step": "MoF* → Mo* + F*, in the dose and purge of SiCl4. Its barrier on the bare face is 1.46 eV. Made ten times faster both ways, it raises the growth a few cycles later from 0.13 to 1.1, the most of 6 tried that pile up no residue. Over the last 20 of 200 more cycles the mean growth is 1.1 with that haste, and 0.13 without. It makes a bare adatom, which real growth may not need."}}, "optB88-vdW": {"outcomes": {"50 to 175 °C": "no growth of Mo5Si3", "200 to 225 °C": "self-limited growth, off the film's composition", "250 to 400 °C": "no growth of Mo5Si3", "425 to 625 °C": "self-limited growth, off the film's composition", "650 °C": "no growth of Mo5Si3"}, "°C": [100, 150, 200, 250, 300, 350, 400], "Mo in a cycle": [0, 0.0077, 0.33, 0, 0, 0.0084, 0.073], "Si in a cycle": [0, 0, 0, 0, 0, 0, 0], "Mo from the precursor alone": [0, 0, 0.06, 0, 0, 0, 0], "at_175_°C_where_the_cycles_give_no_growth": {"left_on_each_nm2": {"MoF*": 4.8, "Cl*": 3.1, "F*": 1.0}, "most_limiting_step": "MoF* → Mo* + F*, in the dose and purge of H2. Its barrier on the bare face is 1.41 eV. Made ten times faster both ways, it raises the growth a few cycles later from 0.062 to 0.58, the most of 10 tried that pile up no residue. Over the last 20 of 200 more cycles the mean growth is 0.58 with that haste, and 0.062 without. It makes a bare adatom, which real growth may not need."}}, "RPBE": {"outcomes": {"50 to 400 °C": "no growth of Mo5Si3", "425 to 525 °C": "etching", "550 to 650 °C": "etching; a dose converts or removes nearly all of the main solid within reach, so the amounts may depend on that assumed depth"}, "°C": [100, 150, 200, 250, 300, 350, 400], "Mo in a cycle": [0, 0, 0, 0, 0, 0, -0.021], "Si in a cycle": [-0.0067, 0, 0, 0, -0.026, 0, -0.013], "Mo from the precursor alone": [0, 0, 0, 0, 0, 0, 0], "still_changing_in_the_last_cycle": "125 °C", "where_the_film_loses_almost_only_Si,_which_can't_last": "100 and 275 to 300 °C", "at_400_°C_where_the_cycles_give_no_growth": {"left_on_each_nm2": {"F*": 3.0}}}, "rev-vdW-DF2, if every adsorbate crowds every other": {"50 to 400 °C": "no growth of Mo5Si3", "425 to 600 °C": "self-limited growth, off the film's composition", "625 °C": "no growth of Mo5Si3", "650 °C": "etching"}, "rev-vdW-DF2, if a metal atom can join or leave the film with one halogen, as at a kink": {"50 to 75 °C": "no growth of Mo5Si3", "100 to 200 °C": "unlimited growth, off the film's composition", "225 to 250 °C": "no growth of Mo5Si3", "275 to 300 °C": "etching", "325 to 650 °C": "etching; a dose converts or removes nearly all of the main solid within reach, so the amounts may depend on that assumed depth"}}, "one_simulated_cycle": {"about": "Cycle 7 of rev-vdW-DF2's simulation at 400 °C, on each nm². Only the largest amounts are given.", "doses": [{"dose": "MoF5", "gases_given_off_less_taken_up": {"MoF5(g)": -18, "MoF4(g)": 15, "MoF6(g)": 2.4}, "left_after_its_purge": {"F*": 14, "Cl*": 2.2}, "change_in_solids": {"Mo(s)": 0.21}}, {"dose": "SiCl4", "gases_given_off_less_taken_up": {"SiCl4(g)": -0.2, "SiF4(g)": 0.2}, "left_after_its_purge": {"F*": 13, "Cl*": 3.1}, "change_in_solids": {}}, {"dose": "H2", "gases_given_off_less_taken_up": {"HF(g)": 13, "H2(g)": -7.0, "HCl(g)": 0.82}, "left_after_its_purge": {"Cl*": 2.2, "F*": 0.18}, "change_in_solids": {}}]}, "simulated_window_up_to_400_°C": {"rev-vdW-DF2": "none", "r²SCAN+rVV10": "none", "optB88-vdW": "none", "RPBE": "none", "agreement": "No functional has one.", "rev-vdW-DF2, if every adsorbate crowds every other": "none", "rev-vdW-DF2, if a metal atom can join or leave the film with one halogen, as at a kink": "none", "self-limited growth, without the window's other conditions": {"rev-vdW-DF2": "400 °C", "r²SCAN+rVV10": "225 to 250 °C", "optB88-vdW": "200 to 225 °C", "RPBE": "none"}}}